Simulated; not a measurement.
{"formula": "CaLa4Te5", "space_group": "I4/mmm", "property": "electron–phonon coupling and superconductivity", "method": {"name": "Harmonic phonons and their coupling to the electrons by linear response in PBEsol, with spin–orbit coupling, and then the isotropic Eliashberg equations, with an assumed μ* of 0.13, the conventional value (arXiv:cond-mat/9604124), which we take at the phonons' root mean square energy", "program": "dft", "known_error": "In our tests on 11 heavy superconductors it gave 0.4 to 3.4 times the measured transition temperatures, and typically 0.8 times."}, "notes": ["The mesh of phonons stands for a supercell 14 Å wide. The electrons' smearing of 0.4 eV, with which the phonons were calculated, can hide a weak charge-density wave. For the sums over the Fermi surface, the phonons and their coupling were interpolated onto a much denser mesh.", "A transition temperature of zero means that none was found down to 0.1 K.", "It's in PBEsol since we don't run r²SCAN's linear response with spin–orbit coupling."], "caution": "Some of these results are doubtful; see the notes after them.", "values": {"electron_phonon_coupling_lambda": 0.37, "lambda_by_the_element_that_moves": {"Ca": 0.01, "La": 0.19, "Te": 0.17}, "three_lowest_branches_share_of_lambda_percent": 19, "most_strongly_coupled_share_of_the_zone_that_gives_half_of_lambda_percent": 46, "superconducting_temperature_K": 0.0, "superconducting_temperature_at_other_mu_star_K": {"0.10": 0.23, "0.16": 0}, "superconducting_temperature_anisotropic_K": 0.0, "sommerfeld_coefficient_with_phonon_enhancement_mJ_per_K2_per_mol_of_formula_units": 20, "states_of_both_spins_at_fermi_level_per_eV_per_atom": 0.61, "plasma_energy_eV": 4.0, "root_mean_square_fermi_speed_1e6_m_per_s": 0.56, "coupling_weighted_logarithmic_mean_phonon_energy_meV": 9.4, "coupling_weighted_root_mean_square_phonon_energy_meV": 11, "lambda_times_mean_square_phonon_energy_meV2": 47, "phonon_energy_below_which_half_of_lambda_lies_meV": 9.7, "highest_phonon_energy_meV": 22}, "structure": {"cell": {"a": 4.549, "c": 32.275}, "sites": [["Ca", "2a", 0, 0, 0], ["La", "4e", 0, 0, 0.1985], ["La", "4e", 0, 0, 0.3986], ["Te", "2b", 0, 0, 0.5], ["Te", "4e", 0, 0, 0.0972], ["Te", "4e", 0, 0, 0.2989]], "relaxed_in": "r²SCAN+rVV10", "starting_structure": "a calculated one from the Alexandria database"}, "ground_state": {"method": "r²SCAN+rVV10", "program": "dft", "energy_above_hull_meV_per_atom": 14, "magnetic_order": "none"}, "notes_on_the_results": {"notes": ["The values aren't for the structure given, but for the one to which it relaxes again in PBEsol without dispersion forces or spin–orbit coupling, where its volume is 3.2% smaller.", "With an eighth of the points on the mesh for the Fermi surface, λ comes out 2% lower. The full mesh's density of states is within 3% of the converged one. The phonons' own mesh wasn't refined. The phonons were calculated directly at none of the wavevectors that would double the primitive cell, so an instability there could be missed."]}, "run_times": {"this_property": ["PBEsol single point, 2 runs (10 atoms): 9 s (25 k-points) and 25 s (256 k-points) on 4 vCPUs (Intel Xeon).", "PBEsol relaxation (10 atoms, 128 k-points, 5 steps): 31 s on 4 vCPUs (Intel Xeon).", "PBEsol+SOC DFPT electron–phonon coupling with its ground state, Boltzmann resistivity and Eliashberg equations (10 atoms, 72 k-points, 9-point q-mesh, 1,944-point fine k- and q-mesh): 2.0 h on 60 vCPUs (Intel Xeon).", "Together these used 118 vCPU-hours."]}}